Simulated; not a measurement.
{"series": "Responses to fields and strains: AlN with 2 Mg on cation sites and 1 X on cation sites, in a cell of 48 formula units, stress-free", "what_changes": "the element X", "about": "These values are gathered from the members' own records, and the series may have further members that aren't given here. A pair of members is compared in the methods that have both. The methods disagree on it if two put it in opposite orders, each by more than any stated margin, and it's otherwise too close to tell if one is within that margin. Signs are counted likewise. A percentage is null where the mean size is within the margin. Agreement between methods doesn't show that they're right.", "quantities": [{"quantity": "the wurtzite phase's static permittivity along c", "methods_and_checks": ["DFT, for one domain at 0 K, from structures that the learned potential PET-MAD proposed. Each functional has its own relaxations. Against measurements, the static permittivity of stress-free cells in r²SCAN+rVV10 had errors of −35 to +15% (9 values) in AlN and its alloys."], "members": [{"member": "Ta", "r²SCAN+rVV10": 9.59, "r²SCAN": 9.61, "PBEsol": 10.3, "LDA": 10.04, "HSE06": 9.59}, {"member": "V", "r²SCAN+rVV10": 9.79, "r²SCAN": 9.82, "PBEsol": 10.54, "LDA": 10.27, "HSE06": 9.76}], "agreement": {"margin": 0.05, "all methods": {"on_each_member's_sign": {"agree": 2, "disagree": 0}, "on_each_pair's_order": {"agree": 1, "disagree": 0}}, "r²SCAN against r²SCAN+rVV10": {"on_each_member's_sign": {"agree": 2, "disagree": 0}, "on_each_pair's_order": {"agree": 1, "disagree": 0}, "mean_difference": 0.025, "mean_absolute_difference_as_percent_of_the_mean_size": 0.3, "mean_absolute_difference_in_changes_between_members_as_percent_of_their_mean_size": 5.0}, "PBEsol against r²SCAN+rVV10": {"on_each_member's_sign": {"agree": 2, "disagree": 0}, "on_each_pair's_order": {"agree": 1, "disagree": 0}, "mean_difference": 0.73, "mean_absolute_difference_as_percent_of_the_mean_size": 7.5, "mean_absolute_difference_in_changes_between_members_as_percent_of_their_mean_size": 20.0}, "LDA against r²SCAN+rVV10": {"on_each_member's_sign": {"agree": 2, "disagree": 0}, "on_each_pair's_order": {"agree": 1, "disagree": 0}, "mean_difference": 0.465, "mean_absolute_difference_as_percent_of_the_mean_size": 4.8, "mean_absolute_difference_in_changes_between_members_as_percent_of_their_mean_size": 15.0}, "HSE06 against r²SCAN+rVV10": {"on_each_member's_sign": {"agree": 2, "disagree": 0}, "on_each_pair's_order": {"agree": 1, "disagree": 0}, "mean_difference": -0.015, "mean_absolute_difference_as_percent_of_the_mean_size": 0.2, "mean_absolute_difference_in_changes_between_members_as_percent_of_their_mean_size": 15.0}}}, {"quantity": "the wurtzite phase's e33, in C/m²", "methods_and_checks": ["DFT, for one domain at 0 K, from structures that the learned potential PET-MAD proposed. Each functional has its own relaxations. Against measurements, the constants e of stress-free cells in r²SCAN+rVV10 had errors of −13 to +24% (14 values) in AlN and its alloys."], "members": [{"member": "Ta", "r²SCAN+rVV10": 1.62, "r²SCAN": 1.57, "PBEsol": 1.7, "LDA": 1.77, "HSE06": 1.64}, {"member": "V", "r²SCAN+rVV10": 1.55, "r²SCAN": 1.5, "PBEsol": 1.64, "LDA": 1.71, "HSE06": 1.56}], "agreement": {"margin": 0.015, "all methods": {"on_each_member's_sign": {"agree": 2, "disagree": 0}, "on_each_pair's_order": {"agree": 1, "disagree": 0}}, "r²SCAN against r²SCAN+rVV10": {"on_each_member's_sign": {"agree": 2, "disagree": 0}, "on_each_pair's_order": {"agree": 1, "disagree": 0}, "mean_difference": -0.05, "mean_absolute_difference_as_percent_of_the_mean_size": 3.2, "mean_absolute_difference_in_changes_between_members_as_percent_of_their_mean_size": 0.0}, "PBEsol against r²SCAN+rVV10": {"on_each_member's_sign": {"agree": 2, "disagree": 0}, "on_each_pair's_order": {"agree": 1, "disagree": 0}, "mean_difference": 0.085, "mean_absolute_difference_as_percent_of_the_mean_size": 5.4, "mean_absolute_difference_in_changes_between_members_as_percent_of_their_mean_size": 14.3}, "LDA against r²SCAN+rVV10": {"on_each_member's_sign": {"agree": 2, "disagree": 0}, "on_each_pair's_order": {"agree": 1, "disagree": 0}, "mean_difference": 0.155, "mean_absolute_difference_as_percent_of_the_mean_size": 9.8, "mean_absolute_difference_in_changes_between_members_as_percent_of_their_mean_size": 14.3}, "HSE06 against r²SCAN+rVV10": {"on_each_member's_sign": {"agree": 2, "disagree": 0}, "on_each_pair's_order": {"agree": 1, "disagree": 0}, "mean_difference": 0.015, "mean_absolute_difference_as_percent_of_the_mean_size": 0.9, "mean_absolute_difference_in_changes_between_members_as_percent_of_their_mean_size": 14.3}}}, {"quantity": "the wurtzite phase's d33 with its plane clamped, in pm/V", "methods_and_checks": ["DFT, for one domain at 0 K, from structures that the learned potential PET-MAD proposed. Each functional has its own relaxations. Against measurements, the constants d of stress-free cells in r²SCAN+rVV10 had errors of −22 to +28% (9 values) in AlN and its alloys."], "members": [{"member": "Ta", "r²SCAN+rVV10": 4.58, "r²SCAN": 4.43, "PBEsol": 5.23, "LDA": 5.22, "HSE06": 4.68}, {"member": "V", "r²SCAN+rVV10": 4.32, "r²SCAN": 4.19, "PBEsol": 4.98, "LDA": 4.96, "HSE06": 4.37}], "agreement": {"margin": 0.05, "all methods": {"on_each_member's_sign": {"agree": 2, "disagree": 0}, "on_each_pair's_order": {"agree": 1, "disagree": 0}}, "r²SCAN against r²SCAN+rVV10": {"on_each_member's_sign": {"agree": 2, "disagree": 0}, "on_each_pair's_order": {"agree": 1, "disagree": 0}, "mean_difference": -0.14, "mean_absolute_difference_as_percent_of_the_mean_size": 3.1, "mean_absolute_difference_in_changes_between_members_as_percent_of_their_mean_size": 7.7}, "PBEsol against r²SCAN+rVV10": {"on_each_member's_sign": {"agree": 2, "disagree": 0}, "on_each_pair's_order": {"agree": 1, "disagree": 0}, "mean_difference": 0.655, "mean_absolute_difference_as_percent_of_the_mean_size": 14.7, "mean_absolute_difference_in_changes_between_members_as_percent_of_their_mean_size": 3.8}, "LDA against r²SCAN+rVV10": {"on_each_member's_sign": {"agree": 2, "disagree": 0}, "on_each_pair's_order": {"agree": 1, "disagree": 0}, "mean_difference": 0.64, "mean_absolute_difference_as_percent_of_the_mean_size": 14.4, "mean_absolute_difference_in_changes_between_members_as_percent_of_their_mean_size": 0.0}, "HSE06 against r²SCAN+rVV10": {"on_each_member's_sign": {"agree": 2, "disagree": 0}, "on_each_pair's_order": {"agree": 1, "disagree": 0}, "mean_difference": 0.075, "mean_absolute_difference_as_percent_of_the_mean_size": 1.7, "mean_absolute_difference_in_changes_between_members_as_percent_of_their_mean_size": 19.2}}}, {"quantity": "the wurtzite phase's thickness coupling kt², in %", "methods_and_checks": ["DFT, for one domain at 0 K, from structures that the learned potential PET-MAD proposed. Each functional has its own relaxations. Against measurements, the coupling of stress-free cells in r²SCAN+rVV10 had errors of −4 to +94% (7 values) in AlN and its alloys."], "members": [{"member": "Ta", "r²SCAN+rVV10": 8.0, "r²SCAN": 7.5, "PBEsol": 8.9, "LDA": 9.4, "HSE06": 8.3}, {"member": "V", "r²SCAN+rVV10": 7.2, "r²SCAN": 6.8, "PBEsol": 8.0, "LDA": 8.5, "HSE06": 7.3}], "agreement": {"margin": 0.15, "all methods": {"on_each_member's_sign": {"agree": 2, "disagree": 0}, "on_each_pair's_order": {"agree": 1, "disagree": 0}}, "r²SCAN against r²SCAN+rVV10": {"on_each_member's_sign": {"agree": 2, "disagree": 0}, "on_each_pair's_order": {"agree": 1, "disagree": 0}, "mean_difference": -0.45, "mean_absolute_difference_as_percent_of_the_mean_size": 5.9, "mean_absolute_difference_in_changes_between_members_as_percent_of_their_mean_size": 12.5}, "PBEsol against r²SCAN+rVV10": {"on_each_member's_sign": {"agree": 2, "disagree": 0}, "on_each_pair's_order": {"agree": 1, "disagree": 0}, "mean_difference": 0.85, "mean_absolute_difference_as_percent_of_the_mean_size": 11.2, "mean_absolute_difference_in_changes_between_members_as_percent_of_their_mean_size": 12.5}, "LDA against r²SCAN+rVV10": {"on_each_member's_sign": {"agree": 2, "disagree": 0}, "on_each_pair's_order": {"agree": 1, "disagree": 0}, "mean_difference": 1.35, "mean_absolute_difference_as_percent_of_the_mean_size": 17.8, "mean_absolute_difference_in_changes_between_members_as_percent_of_their_mean_size": 12.5}, "HSE06 against r²SCAN+rVV10": {"on_each_member's_sign": {"agree": 2, "disagree": 0}, "on_each_pair's_order": {"agree": 1, "disagree": 0}, "mean_difference": 0.2, "mean_absolute_difference_as_percent_of_the_mean_size": 2.6, "mean_absolute_difference_in_changes_between_members_as_percent_of_their_mean_size": 25.0}}}, {"quantity": "the wurtzite phase's C33, in GPa", "methods_and_checks": ["DFT, for one domain at 0 K, from structures that the learned potential PET-MAD proposed. Each functional has its own relaxations. Against measurements, the stiffness of stress-free cells in r²SCAN+rVV10 had errors of −16 to +14% (19 values) in AlN and its alloys."], "members": [{"member": "Ta", "r²SCAN+rVV10": 354.0, "r²SCAN": 354.0, "PBEsol": 325.0, "LDA": 339.0, "HSE06": 350.0}, {"member": "V", "r²SCAN+rVV10": 359.0, "r²SCAN": 359.0, "PBEsol": 329.0, "LDA": 344.0, "HSE06": 356.0}], "agreement": {"margin": 1.5, "all methods": {"on_each_member's_sign": {"agree": 2, "disagree": 0}, "on_each_pair's_order": {"agree": 1, "disagree": 0}}, "r²SCAN against r²SCAN+rVV10": {"on_each_member's_sign": {"agree": 2, "disagree": 0}, "on_each_pair's_order": {"agree": 1, "disagree": 0}, "mean_difference": 0.0, "mean_absolute_difference_as_percent_of_the_mean_size": 0.0, "mean_absolute_difference_in_changes_between_members_as_percent_of_their_mean_size": 0.0}, "PBEsol against r²SCAN+rVV10": {"on_each_member's_sign": {"agree": 2, "disagree": 0}, "on_each_pair's_order": {"agree": 1, "disagree": 0}, "mean_difference": -29.5, "mean_absolute_difference_as_percent_of_the_mean_size": 8.3, "mean_absolute_difference_in_changes_between_members_as_percent_of_their_mean_size": 20.0}, "LDA against r²SCAN+rVV10": {"on_each_member's_sign": {"agree": 2, "disagree": 0}, "on_each_pair's_order": {"agree": 1, "disagree": 0}, "mean_difference": -15.0, "mean_absolute_difference_as_percent_of_the_mean_size": 4.2, "mean_absolute_difference_in_changes_between_members_as_percent_of_their_mean_size": 0.0}, "HSE06 against r²SCAN+rVV10": {"on_each_member's_sign": {"agree": 2, "disagree": 0}, "on_each_pair's_order": {"agree": 1, "disagree": 0}, "mean_difference": -3.5, "mean_absolute_difference_as_percent_of_the_mean_size": 1.0, "mean_absolute_difference_in_changes_between_members_as_percent_of_their_mean_size": 20.0}}}]}